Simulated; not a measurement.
{"formula": "CaLa2GeO6", "space_group": "R-3", "property": "large polarons", "method": {"name": "r²SCAN, by Fröhlich's model and Feynman's solution of it, from the band masses, the Born charges and the vibrations at Γ", "program": "dft", "known_error": "In our tests on six simple semiconductors and halides, the electrons' coupling lay within 20% of the value that follows from measurements in five (listed by Devreese, arXiv:cond-mat/0004497) and was half of it in CuCl (whose measured phonon we took from memory), and holes, edges of d or f bands and compounds of Pb, Bi or Po weren't tested."}, "notes": ["Masses are in electron masses, at the polar phonons' energy from each band edge, and α is the Fröhlich coupling. The model leaves out short-range forces, which can trap a carrier whatever its α.", "Here k is in the reciprocal vectors of the cell that is given.", "The remaining notes are on the crystal's structure and ground state.", "The gap in r²SCAN is typically 20 to 30% too narrow, by our tests."], "structure": {"cell": {"a": 5.782, "c": 13.588}, "sites": [["Ca", "3a", 0, 0, 0], ["La", "6c", 0, 0, 0.2573], ["Ge", "3b", 0, 0, 0.5], ["O", "18f", 0.039, 0.4316, 0.2473]], "relaxed_in": "r²SCAN", "starting_structure": "a calculated one from the Alexandria database"}, "values": {"electron_frohlich_coupling": 5.61, "electron_polaron_binding_meV": null, "electron_polaron_mass_m_e": null, "hole_frohlich_coupling": 3.73, "hole_polaron_binding_meV": 237, "hole_polaron_mass_m_e": 3.9, "mean_longitudinal_polar_phonon_meV": 60}, "ground_state": {"method": "r²SCAN", "program": "dft", "energy_above_hull_meV_per_atom": 58, "magnetic_order": "none"}, "notes_on_the_results": {"notes": ["ε∞ is 4.33 and ε₀ is 26.1, and 1/ε∞ − 1/ε₀, as a mean over directions, is 0.191. The longitudinal polar modes that screen most lie between 25 and 82 meV. One mean stands for them only roughly.", "Electrons, at the zone-boundary point k = (0, 0.5, 1): the conductivity mass is 3.4, and α uses ⟨√m⟩² = 3.6. Summed over the polar modes, α is 5.61, and with a mean phonon of 60 meV the length √(ħ/2mω) is 4.2 Å. The polaron is bound by 373 meV, and its mass is 21. The polaron's binding and mass count as no value, since so strongly coupled a carrier may well trap itself and hop, which a large polaron's model doesn't describe. Another valley at a point near k = (0.15, 0.09, 0.37), 0.05 eV further from the gap, is left out.", "Holes, at the zone-boundary point k = (0.5, 0, 0.5): the conductivity mass is 1.4, and α uses ⟨√m⟩² = 1.6. Summed over the polar modes, α is 3.73, and with a mean phonon of 60 meV the length √(ħ/2mω) is 6.3 Å. The polaron is bound by 237 meV, and its mass is 3.9. With the band's anisotropy, the coupling is taken to add to the polaron's mass as α = 4.17 would in a round band. By direction and band, the masses run from about 0.82 to 3.2 or more, so one mass stands for them only roughly."]}, "run_times": {"this_property": ["r²SCAN DFPT Γ-point phonons, permittivity and Born charges with their ground state (10 atoms, 4×4×4 k-mesh, further k-points of its own for the field's response): 22 s on 16 vCPUs (Intel Xeon).", "r²SCAN single point with band energies, 2 runs (10 atoms, 4×4×4 k-mesh, bands at 189 k-points): 7 to 10 s each on 16 vCPUs (Intel Xeon).", "r²SCAN single point with band energies, 3 runs (10 atoms, 4×4×4 k-mesh, bands at 19 k-points): 6 to 9 s each on 4 vCPUs (Intel Xeon), summing to 23 s.", "Together these used 12 vCPU-minutes."]}}